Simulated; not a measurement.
{"formula": "Pd8AsTe2", "space_group": "C2/m", "property": "Bader charges", "method": {"name": "r²SCAN, with Bader's analysis of the density", "program": "our DFT code", "known_error": "In our tests on over 100 crystals, our DFT code's and VASP's mean charges of an element differed by 0.01 e in the median, and by about 0.3 e at most, in perchlorates, where our DFT code's match a calculation with all the electrons."}, "notes": ["Sites are numbered by element in the order of the structure's list, and are given only where an element's atoms differ by 0.05 e or more.", "A Bader charge is not an oxidation state: in a salt it's usually smaller, and in an alloy it also counts how the atoms share the space.", "Our own script averages the atoms' charges, and gives any maximum of the density on a bond between two like atoms of a non-metal or metalloid to those atoms.", "Electrons between the atoms, as in an electride, count as an atom's unless the density has a maximum there.", "The values leave out spin–orbit coupling."], "values": {"mean_charges_e": {"Pd": -0.1, "As": 0.16, "Te": 0.3}, "charges_of_unlike_sites_e": {"Pd1": -0.12, "Pd2": -0.1, "Pd3": -0.05, "Pd4": -0.11}, "mean_basin_volumes_Å3": {"Pd": 16.5, "As": 14.8, "Te": 19.3}}, "structure": {"cell": {"a": 14.309, "b": 4.289, "c": 6.664, "beta": 115}, "sites": [["Pd", "4i", 0.0803, 0, 0.4193], ["Pd", "4i", 0.1694, 0, 0.941], ["Pd", "4i", 0.3082, 0, 0.7092], ["Pd", "4i", 0.467, 0, 0.1665], ["As", "2a", 0, 0, 0], ["Te", "4i", 0.3293, 0, 0.334]], "relaxed_in": "r²SCAN", "starting_structure": "a calculated one from the Alexandria database"}, "ground_state": {"method": "r²SCAN", "program": "our DFT code", "energy_above_hull_meV_per_atom": 36, "magnetic_order": "none"}, "run_times": {"this_property": ["Our DFT code, r²SCAN single point with Bader charges (11 atoms, 480 k-points): 22 s on 16 vCPUs (AMD EPYC)."]}}